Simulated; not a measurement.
{"formula": "La2Hf2O7", "space_group": "Cmc2_1", "property": "spin–orbit splittings at the band edges", "method": {"name": "r²SCAN with spin–orbit coupling", "program": "dft", "known_error": "In our tests on 11 semiconductors with no atom heavier than tellurium, r²SCAN's split-off energies were typically 5% under the measured ones (in Carrier and Wei, arXiv:cond-mat/0403409), while its gaps are usually too narrow, and its spin splittings have had only one test against measurement (Sakano et al., arXiv:1205.3005)."}, "notes": ["The bands, and so the gap, were made self-consistent with spin–orbit coupling, with no atom moved.", "Coordinates of k are in the reciprocal axes of the conventional cell.", "The remaining notes are on the crystal's structure and ground state.", "The gap in r²SCAN is typically 20 to 30% too narrow, by our tests."], "values": {"r²SCAN_gap_without_the_coupling_eV": 4.52, "r²SCAN_gap_with_the_coupling_eV": 4.49, "valence_top_at": "near k = (0.06, 0.06, 0)", "conduction_bottom_at": "Γ", "valence_spin_splitting_meV": 8, "valence_spin_splitting_coefficient_α_eV_Å": 0.13, "conduction_spin_splitting_meV": 0, "conduction_spin_splitting_coefficient_α_eV_Å": 0.09}, "measured": ["Measured on La2Hf2O7 (Fd-3m): band gap 5.6 eV (film, photoconductivity).", "Measured on La2Hf2O7 (amorphous): optical gap 5.43 eV (film, indirect, annealed at 850 C, transmittance Tauc plot).", "Measured on La2Hf2O7 (amorphous): optical gap 5.18 eV (film, indirect, as-grown, transmittance Tauc plot)."], "structure": {"cell": {"a": 4.076, "b": 27.328, "c": 5.754}, "sites": [["La", "4a", 0, 0.0572, 0], ["La", "4a", 0, 0.215, 0.4316], ["Hf", "4a", 0, 0.3418, 0.4513], ["Hf", "4a", 0, 0.446, 0.9676], ["O", "4a", 0, 0.0426, 0.4453], ["O", "4a", 0, 0.1495, 0.9508], ["O", "4a", 0, 0.2842, 0.6791], ["O", "4a", 0, 0.2911, 0.1886], ["O", "4a", 0, 0.39, 0.7403], ["O", "4a", 0, 0.4104, 0.2729], ["O", "4a", 0, 0.4866, 0.6432]], "relaxed_in": "r²SCAN", "starting_structure": "a guess, made by putting other elements into another crystal's structure, and relaxing or resizing it with learned potentials"}, "ground_state": {"method": "r²SCAN", "program": "dft", "energy_above_hull_meV_per_atom": 64, "magnetic_order": "none"}, "notes_on_the_results": {"notes": ["Without the coupling, neither edge is a threefold level that lies clear of the other bands, so no split-off energy is given.", "Spins at the valence edge: the band's two branches lie 7.9 meV apart. The edge lies 0.087 Å⁻¹ from Γ, where time reversal makes them meet, and 3.7 meV higher than the band there. Near Γ they part by 2αk, with a linear coefficient α of 0.13 eV Å along [0 1 0], under 0.05 along [1 0 0], and next to nothing at right angles to both. The edge was found in a direction in which α is under 0.05 eV Å. The spins keep mostly to one axis, along [1 0 0]. Their component along it makes up 99% of their squared length, with each direction of k weighted by its splitting squared. But the spin–orbit field that splits the branches keeps less to one axis than the spins do, since they follow it more fully along some axes than along others. The field's share, which is the largest α² over the sum of α² along α's three principal axes, is 88%, and counts as the overall share. Rashba's pattern makes up 41% of the spins' squared length, with the same weights.", "Spins at the conduction edge: the band's two branches lie within 1 meV of each other. Near Γ they part by 2αk, with a linear coefficient α of 0.09 eV Å along [1 0 0] and next to nothing across it. The spins keep mostly to one axis, along [0 1 0]. Their component along it makes up 96% of their squared length, with each direction of k weighted by its splitting squared. Rashba's pattern makes up 70% of the spins' squared length, with the same weights.", "The remaining notes are on the crystal's structure and ground state.", "The crystal lies 64 meV per atom above another structure of this formula, one from the Materials Project in space group Fd-3m."]}, "run_times": {"this_property": ["r²SCAN+SOC single point with band energies (22 atoms, 40 k-points, with a search for the band edges over many further k-points): 93 s on 16 vCPUs (AMD EPYC)."]}}